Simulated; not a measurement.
{"formula": "NaCeVO5", "space_group": "C2/c", "property": "band gap", "method": {"name": "HSE06, without phonons or spin–orbit coupling, but for the values that name the coupling", "program": "dft", "known_error": "In our three tests on gaps that end in an empty f level, HSE06 without spin–orbit coupling lay 0 to 1.1 eV above the measured optical gap."}, "notes": ["HSE06's band edges were sought on its k-mesh, at points where the ground state's bands lie at or near their edges, and where its own levels pointed to a narrower gap. So a place that symmetry doesn't fix is usually taken from those bands, and is only rough.", "The change that spin–orbit coupling makes to the gap is from HSE06 made self-consistent with it.", "Coordinates of k are in the reciprocal axes of the conventional cell."], "caution": "The crystal's structure or ground state is in some doubt; see the notes after the results.", "values": {"band_gap_eV": 3.95, "gap_type": "indirect, but nearly direct", "valence_top_at": "near k = (0.57, 0, 0.03)", "conduction_bottom_at": "zone-boundary point k = (0, 1, 0)", "least_direct_gap_eV": 3.96, "least_direct_gap_at": "zone-boundary point k = (0, 1, 0)", "band_gap_with_spin_orbit_eV": 3.87, "gap_type_with_spin_orbit": "direct", "valence_top_with_spin_orbit_at": "zone-boundary point k = (0, 1, 0)", "least_direct_gap_with_spin_orbit_eV": 3.87}, "structure": {"cell": {"a": 7.279, "b": 9.37, "c": 7.815, "beta": 112.38}, "sites": [["Na", "4e", 0, 0.3334, 0.25], ["Ce", "4a", 0, 0, 0], ["V", "4e", 0, 0.6725, 0.25], ["O", "4e", 0, 0.0861, 0.25], ["O", "8f", 0.11, 0.2204, 0.638], ["O", "8f", 0.1694, 0.4375, 0.9054]], "relaxed_in": "r²SCAN", "starting_structure": "a calculated one from the Alexandria database"}, "ground_state": {"method": "r²SCAN", "program": "dft", "energy_above_hull_meV_per_atom": 66, "band_gap_eV": 2.36, "magnetic_order": "none"}, "notes_on_the_results": {"notes": ["The remaining notes are on the crystal's structure and ground state.", "The crystal's relaxation moved far from the starting structure."]}, "run_times": {"this_property": ["HSE06 single point with band energies, 2 runs (16 atoms): 2.5 min (30 k-points, bands at 8 k-points) and 3.0 min (45 k-points, bands at 9 k-points) on 16 vCPUs (Intel Xeon).", "r²SCAN+SOC single point with band energies (16 atoms, 30 k-points, with a search for the band edges over many further k-points): 28 s on 16 vCPUs (Intel Xeon).", "HSE06+SOC single point with band energies (16 atoms, 30 k-points, bands at 3 k-points): 25 min on 16 vCPUs (Intel Xeon).", "Together these used 8.3 vCPU-hours."]}}